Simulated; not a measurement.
{"formula": "Y2Pd2In", "space_group": "Cmmm", "property": "relaxed structure and formation energy", "method": {"name": "r²SCAN", "program": "dft", "known_error": "On alloys and other crystals with few anions or none in our tests, it missed measured formation enthalpies by 0.05 eV per atom and volumes by 1.5% on average. Its competing phases and elements may have used any of our builds. Put on one zero, their energies agreed within 0.13 meV per atom in nine of ten, but about one magnetic run in fifty ended in another state."}, "notes": ["A learned potential took the relaxation's first steps, and DFT finished it. No distortion of lower symmetry was looked for, except any that an order of spins or orbitals brings, so the crystal may be unstable against one.", "The hull is built from a list of measured and predicted phases of these elements, in the same method. Most of those were relaxed by a learned potential and then loosely by DFT, which in a few left the potential's cell as it was.", "In our tests the cohesive energies of 22 transition metals missed by 0.4 eV per atom on average, and a compound carries its elements' errors in proportion.", "The states at the Fermi level are averaged over about 0.1 eV.", "The formation energy is relative to hcp Y (ferromagnetic in r²SCAN, unlike the real metal; the moments lower that metal by about 40 meV per Y atom), fcc Pd (ferromagnetic in r²SCAN, unlike the real metal; the moments lower that metal by about 10 meV per Pd atom) and tetragonal In."], "structure": {"cell": {"a": 4.134, "b": 14.85, "c": 3.668}, "sites": [["Y", "4i", 0, 0.1341, 0], ["Pd", "4j", 0, 0.3112, 0.5], ["In", "2c", 0.5, 0, 0.5]], "relaxed_in": "r²SCAN", "before_relaxation": {"source": "a calculated one from the Alexandria database", "space_group": "Cmmm", "cell": {"a": 4.107, "b": 14.977, "c": 3.728}, "sites": [["Y", "4i", 0, 0.1329, 0], ["Pd", "4j", 0, 0.3111, 0.5], ["In", "2c", 0.5, 0, 0.5]]}}, "values": {"formation_energy_eV_per_atom": -0.896, "energy_above_hull_meV_per_atom": 26, "cohesive_energy_eV_per_atom": 4.66, "band_gap_eV": 0.0, "states_at_fermi_level_per_eV_per_atom": 0.46, "unenhanced_sommerfeld_coefficient_mJ_per_K2_per_mol_of_atoms": 1.09, "density_g_per_cm3": 7.45, "volume_Å3_per_atom": 22.52, "magnetic_order": "none", "dimensions_of_bonding": 3, "is_polar": false, "nearest_neighbours_Å": {"Pd–Pd": 2.75, "Pd–In": 2.8, "Y–Pd": 2.88}, "neighbours": {"Y": "6 Pd (4 at 2.88 and 2 at 3.21 Å), 4 In at 3.41 Å and 2 Y at 3.67 Å", "Pd": "2 Pd at 2.75 Å, 1 In at 2.80 Å and 6 Y (4 at 2.88 and 2 at 3.21 Å)", "In": "2 Pd at 2.80 Å (180° apart) and 8 Y at 3.41 Å"}, "shortest_distances_of_other_pairs_Å": {"In–In": 3.67}, "lowest_mixture_of_other_formulas": [{"formula": "YPdIn", "space_group": "P-62m", "share_of_atoms": 0.6, "formation_energy_eV_per_atom": -0.903, "structure_is_from": "the Materials Project"}, {"formula": "YPd", "space_group": "Cmcm", "share_of_atoms": 0.4, "formation_energy_eV_per_atom": -0.921, "structure_is_from": "the Materials Project"}], "energy_above_that_mixture_meV_per_atom": 14}, "notes_on_the_results": {"notes": ["The crystal lies 26 meV per atom above another structure of this formula, one from the Materials Project in space group P4/mbm. That structure has a formation energy of −0.922 eV per atom and 22.0 Å³ per atom, and is listed with 10 atoms in its primitive cell. On its own mesh of k-points, that structure's gap is zero in r²SCAN. The Materials Project or the COD lists a sample in that space group.", "The relaxed crystal is itself among the listed phases, one built by analogy with a form of Y₂Ni₂In.", "No lower state came from starting with parallel or opposed spins."]}, "run_times": {"relaxation_and_ground_state": ["The learned potential PET-MAD, first guess at the structure, which DFT may not use (5 atoms): 11 s on 4 vCPUs (AMD EPYC).", "r²SCAN single point, 12 runs: from 6 s (5 atoms, 270 k-points, light settings) to 32 s (5 atoms, 768 k-points) on 4 vCPUs, summing to 2.8 min.", "r²SCAN single point, 2 runs (10 atoms, spin-polarised, light settings): 9 s (192 k-points) and 10 s (168 k-points) on 16 vCPUs (AMD EPYC).", "r²SCAN relaxation (5 atoms, 320 k-points, 5 steps): 14 s on 4 vCPUs (Intel Xeon).", "r²SCAN single point with band energies (5 atoms, 384 k-points, bands at 330 k-points): 19 s on 4 vCPUs (Intel Xeon).", "Together these used 19 vCPU-minutes."]}}